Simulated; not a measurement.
{"formula": "Sr2IrO4", "space_group": "I4/mmm", "property": "surface energy and work function", "of": {"face": "(1 0 1)", "terminations": ["half a plane of Sr, with O at 0.55 Å beneath it as cut", "half a plane of Sr, with O at 0.71 Å beneath it as cut"]}, "method": {"name": "r²SCAN on a slab", "program": "dft", "known_error": "In our r²SCAN tests on four faces of Fe and Ni, work functions were 0.25 to 1.0 eV too low, and Fe's mean surface energy matched measurement; other magnets' are untested."}, "notes": ["The slab was started in the crystal's magnetic order, and no other was tried at the face.", "The surface stress is rough: in our test on one face of a metal, it went from 0.8 to 1.9 N/m with the mesh and the thickness.", "The moments are sizes, for each element's outermost atoms, however deep those lie. Each is within a sphere whose radius is about 0.4 of its atom's shortest bond, so a change in that bond at the face changes the value by that alone.", "The cut leaves half of one plane on each side, and a face that ends in a whole plane can have very different values.", "The cut breaks 28.9 Sr–O (2.42 to 2.77 Å) and 3.9 Ir–O (1.96 Å) bonds per nm², for the two new faces together.", "The slab's two sides differ, so its energy and stress are their means, and any pair of numbers is in the order of the terminations.", "The slab is bare and stoichiometric. A learned potential (PET-OMat) chose its cut and starting positions, from which r²SCAN relaxed it, with its middle held. A reconstruction may have been missed, and no other thickness was tried.", "The values leave out spin–orbit coupling.", "The remaining notes are on the crystal's structure and ground state.", "A real form can lie above another if it is made at high pressure or temperature. DFT can also misrank two forms, as r²SCAN puts rutile above anatase, and hcp Co above bcc.", "Without a U, r²SCAN can turn an insulating oxide or halide with moments into a metal.", "The magnetic orders were compared without spin–orbit coupling, which is strong on Ir, and can change which is lowest.", "r²SCAN can give a metal moments that are too large, or that the real one lacks, and can choose the wrong order."], "caution": "Some of these results are doubtful; see the notes after them.", "values": {"mean_surface_energy_J_per_m2": 1.19, "work_function_eV": [2.1, 3.62], "mean_tensile_surface_stress_averaged_over_directions_N_per_m": 2.2, "outer_atoms_move_out_from_slab_middle_A": [{"Sr": -0.33}, {"Sr": -0.07}], "moment_within_spheres_of_topmost_atoms_μB": [{"Ir": 0.17}, {"Ir": {"least": 0.22, "greatest": 0.97}}], "their_moment_within_spheres_in_the_crystal_μB": [{"Ir": 0.42}, {"Ir": 0.42}]}, "structure": {"cell": {"a": 3.911, "c": 12.667}, "sites": [["Sr", "4e", 0, 0, 0.3538], ["Ir", "2a", 0, 0, 0], ["O", "4c", 0, 0.5, 0], ["O", "4e", 0, 0, 0.1626]], "relaxed_in": "r²SCAN", "starting_structure": "a calculated one from the Materials Project", "slab": {"atoms": 42, "thickness_A": 11.2, "surface_cell": {"a": 6.91, "b": 7.82, "gamma": 73.6}}}, "ground_state": {"method": "r²SCAN", "program": "dft", "energy_above_hull_meV_per_atom": 26, "magnetic_order": "ferromagnetic", "kind_of_order_is_decided_in_this_method": false}, "notes_on_the_results": {"notes": ["Relaxed in the learned potential, the crystal itself gains a little by distorting, which may have lowered this surface energy by up to 0.10 J/m².", "The final run, on a finer mesh than the relaxation's, leaves forces of up to 0.19 eV/Å, so the moves are rough.", "Another cut of this face gives 1.22 J/m², as the mean of its two sides.", "Another cut of this face gives 1.18 J/m², as the mean of its two sides.", "Another cut of this face gives 1.2 J/m².", "The remaining notes are on the crystal's structure and ground state.", "Another structure of this formula, a measured one (COD 1521812) in space group I4_1/acd, lies 19 meV per atom below the crystal.", "The magnetic order is undecided, since the lowest states are too close to rank with confidence.", "Spin–orbit coupling takes the ground state's density of states at the Fermi level from 0.30 to 0.36 per eV per atom.", "Spin–orbit coupling takes the ground state's largest spin moment from 0.42 to 0.14 μB."]}, "run_times": {"this_property": ["The learned potential PET-OMat, screening and relaxations of candidate slabs, 3 runs (at most 96 atoms): from 71 s (1 face) to 3.8 min (13 faces) on 16 vCPUs (Intel Xeon), summing to 6.2 min.", "r²SCAN relaxation in a fixed cell, 6 runs (spin-polarised, cell with vacuum): from 64 s (14 atoms, 100 k-points, 4 steps) to 36 min (42 atoms, 30 k-points, 17 steps) on 16 vCPUs, summing to 1.8 h.", "r²SCAN single point, 10 runs (spin-polarised): from 21 s (14 atoms, 196 k-points, cell with vacuum) to 7.0 min (42 atoms, 56 k-points, cell with vacuum) on 16 vCPUs, summing to 29 min.", "r²SCAN single point (42 atoms, 56 k-points, spin-polarised, cell with vacuum): 17 min on 32 vCPUs (Intel Xeon).", "Together these used 47 vCPU-hours.", "These runs were for 6 cuts of its faces together."]}}